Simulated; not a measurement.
{"formula": "K3LiP2O7", "space_group": "C222_1", "property": "Seebeck coefficient against doping and temperature", "of": {"carriers": "electrons"}, "method": {"name": "Boltzmann equation at a constant relaxation time, on HSE06's bands with spin–orbit coupling, as our own script fitted them to its levels and r²SCAN's", "program": "The DFT code and BoltzTraP2 26.3.1", "known_error": "In our only tests with gaps over 1 eV in r²SCAN, on three oxides and TiCoSb, whose gaps reach 2.2 eV, it fell short of all 14 measured coefficients, typically by a third. Our checks add no k-points between the lines that a note describes, so a value can occasionally be off by several times what they show, above all where many bands cross near an edge, as in a supercell."}, "notes": ["Each mass is that of one parabolic band with as many electrons and the same conductivity or Seebeck coefficient.", "The values without an axis are for grains of all orientations side by side.", "While one sign of carrier conducts, the coefficient depends on how the relaxation time changes with energy, and not on its length. The second set of values has scattering in proportion to the density of states, which in doped crystals missed measurements by more, nearly always falling short, and sometimes had the wrong sign.", "The highest power factor is sought among the dopings of 10¹⁷ to 10²¹ per cm³ that give the coefficient the carriers' own sign, and leave the Fermi level within 0.5 eV of the gap.", "Doping only moves the Fermi level in the static crystal's bands, which is crude at 10²¹ per cm³. Phonon drag and polarons are left out, and whether the crystal can be so doped or so heated isn't calculated.", "The remaining notes are on the crystal's structure and ground state.", "The gap in r²SCAN is typically 20 to 30% too narrow, by our tests."], "caution": "Some of these results are doubtful; see the notes after them.", "values": {"net_doping_per_cm3": [1e+18, 1e+19, 1e+20, 1e+21], "seebeck_coefficient_microvolt_per_K": {"300 K": [-408, -216, -70, null], "600 K": [-497, -302, -126, null], "900 K": [-551, -354, -169, null]}, "seebeck_coefficient_with_scattering_by_density_of_states_microvolt_per_K": {"300 K": [-364, -176, -46, null], "600 K": [-452, -257, -91, null], "900 K": [-503, -307, -128, null]}, "seebeck_coefficient_by_axis_microvolt_per_K": {"a": {"300 K": [-408, -216, -70, null], "600 K": [-497, -301, -126, null], "900 K": [-550, -353, -168, null]}, "b": {"300 K": [-407, -216, -70, null], "600 K": [-497, -301, -126, null], "900 K": [-550, -353, -168, null]}, "c": {"300 K": [-408, -216, -70, null], "600 K": [-498, -302, -128, null], "900 K": [-552, -355, -171, null]}}, "conductivity_over_relaxation_time_1e18_per_ohm_m_s": {"300 K": [0.054, 0.54, 5.3, null], "600 K": [0.054, 0.53, 5.2, null], "900 K": [0.053, 0.53, 5.2, null]}, "conductivity_over_relaxation_time_by_axis_1e18_per_ohm_m_s": {"a": {"300 K": [0.055, 0.54, 5.3, null], "600 K": [0.054, 0.53, 5.2, null], "900 K": [0.053, 0.52, 5.1, null]}, "b": {"300 K": [0.052, 0.52, 5.1, null], "600 K": [0.051, 0.51, 5.0, null], "900 K": [0.05, 0.5, 4.9, null]}, "c": {"300 K": [0.056, 0.56, 5.5, null], "600 K": [0.056, 0.55, 5.5, null], "900 K": [0.055, 0.55, 5.4, null]}}, "fermi_level_above_the_conduction_band_bottom_eV": {"300 K": [-0.06, 0.01, 0.15, null], "600 K": [-0.17, -0.04, 0.13, null], "900 K": [-0.3, -0.12, 0.11, null]}, "conductivity_mass_in_electron_masses": {"300 K": [0.52, 0.52, 0.53, null], "600 K": [0.53, 0.53, 0.54, null], "900 K": [0.54, 0.54, 0.55, null]}, "seebeck_mass_in_electron_masses": {"300 K": [0.51, 0.51, 0.52, null], "600 K": [0.52, 0.52, 0.52, null], "900 K": [0.52, 0.52, 0.52, null]}, "highest_power_factor_over_relaxation_time_1e10_W_per_m_K2_s": {"300 K": 3.0, "600 K": 8.4, "900 K": 15}, "doping_at_that_power_factor_per_cm3": {"300 K": 3e+19, "600 K": 9e+19, "900 K": 2e+20}, "seebeck_coefficient_at_that_power_factor_microvolt_per_K": {"300 K": -130, "600 K": -131, "900 K": -130}, "gap_of_these_bands_eV": 6.88}, "structure": {"cell": {"a": 6.051, "b": 9.304, "c": 13.319}, "sites": [["K", "4a", 0.1345, 0, 0], ["K", "8c", 0.1201, 0.3437, 0.1234], ["Li", "4b", 0, 0.9892, 0.25], ["P", "8c", 0.134, 0.3078, 0.8447], ["O", "4b", 0, 0.6223, 0.25], ["O", "8c", 0.0192, 0.3235, 0.5659], ["O", "8c", 0.1577, 0.1001, 0.3523], ["O", "8c", 0.1865, 0.1521, 0.8187]], "relaxed_in": "r²SCAN", "starting_structure": "a calculated one from the Materials Project"}, "ground_state": {"method": "r²SCAN", "program": "dft", "energy_above_hull_meV_per_atom": 0, "magnetic_order": "none"}, "notes_on_the_results": {"notes": ["The bands are r²SCAN's, corrected by a fit to HSE06's own levels at 36 k-points. Near the edges the fit misses a point that is left out of it by about 1 meV, on average.", "The bands have a gap of 6.88 eV, against a gap of 5.79 eV in r²SCAN with spin–orbit coupling.", "The sums count the calculated bands' states within 1.2 eV of the band edges, with BoltzTraP2's limit on the Fermi function's argument (fd._FD_XMAX) set to 60. For the second set, our script finds the mean squared velocity at each energy in bins of 0.005 meV, on up to eight randomly shifted k-meshes.", "BoltzTraP2 interpolated the bands from 405 k-points that symmetry leaves distinct, and misses further points near the edges by about 1 meV. The crystal's lattice planes lie up to 13.3 Å apart, so each k-point near a band edge was put on a line of 16 across the zone, at right angles to those planes. As a check, the sums were repeated with lines of half as many, and with a Fourier series that is smoother from one line to the next, each time with other random shifts. That changes the given tables of Seebeck coefficients and conductivities by 2% or less, with a coefficient's size taken as at least 86 μV/K and at most 500.", "A null Seebeck coefficient at one doping is where the Fermi level would lie over 0.5 eV beyond the gap, which wasn't calculated."]}, "run_times": {"this_property": ["r²SCAN+SOC single point with band energies, 4 runs (26 atoms, 24 k-points): from 19 s (bands at 6 k-points) to 84 s (bands at 65 k-points) on 16 vCPUs (AMD EPYC), summing to 3.4 min.", "Gaussian-process model of a hybrid's correction to the bands, 3 runs: 1 to 2 s each on 4 vCPUs (Intel Xeon), summing to 5 s.", "HSE06+SOC single point with band energies, 3 runs (26 atoms, 12 k-points, light settings): from 1.8 min to 3.4 min (both of those: bands at 9 k-points) on 32 vCPUs, summing to 7.5 min.", "r²SCAN+SOC single point with band energies, 4 runs (26 atoms, 24 k-points): from 3.0 min (bands at 76 k-points) to 4.5 min (bands at 77 k-points) on 16 vCPUs (Intel Xeon), summing to 15 min.", "BoltzTraP2, band interpolation and Boltzmann transport, 3 runs (26 atoms, 28 bands): from 41 s (217 irreducible k-points) to 49 s (405 irreducible k-points) on 4 vCPUs (AMD EPYC), summing to 2.3 min.", "Together these used 9.1 vCPU-hours."]}}